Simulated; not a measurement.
{"formula": "ZrCoPt2", "space_group": "I4/mmm", "property": "relaxed structure and formation energy", "method": {"name": "r²SCAN", "program": "our DFT code", "known_error": "On magnetic metals in our tests, it missed measured formation enthalpies by 0.08 eV per atom and volumes by 2% on average. Its competing phases and elements may have used any of our builds. Put on one zero, their energies agreed within 0.13 meV per atom in nine of ten, but about one magnetic run in fifty ended in another state."}, "notes": ["A learned potential took the relaxation's first steps, and DFT finished it. No distortion of lower symmetry was looked for, except any that an order of spins or orbitals brings, so the crystal may be unstable against one.", "The values with spin–orbit coupling rest on a further run, with no atom moved and the spins started along c. All the others leave it out. In our tests on six compounds, our DFT code and VASP differed by 0.01 eV per atom on average in the coupling's effect on the formation energy.", "The hull is built from a list of measured and predicted phases of these elements, in the same method. Most of those were relaxed by a learned potential and then loosely by DFT, which in a few left the potential's cell as it was.", "In our tests the cohesive energies of 22 transition metals missed by 0.4 eV per atom on average, and a compound carries its elements' errors in proportion.", "The states at the Fermi level are averaged over about 0.1 eV.", "The formation energy is relative to ω-Zr (lower in r²SCAN than its usual form), ferromagnetic fcc Co (lower in r²SCAN than its usual form) and fcc Pt.", "Our list of phases has no other structure of this formula, so none was compared.", "r²SCAN puts the magnetic metals Cr, Fe and Co too low in energy beside many of their compounds, so one that has been made can seem unstable, most of all where that element is among its competing phases. In our tests, the formation energies of CoSb, Co₂P, Zr₂Co, HfCo₂, FeGe, FeSi and Cr₃Si lay about 0.1 to 0.2 eV per atom above measured ones, but those of Pt's alloys with Cr or Fe (CrPt₃, FePt, FePt₃ and Fe₃Pt) lay about as far below.", "r²SCAN can give a metal moments that are too large, or that the real one lacks, and can choose the wrong order."], "structure": {"cell": {"a": 3.949, "c": 7.978}, "sites": [["Zr", "2a", 0, 0, 0], ["Co", "2b", 0, 0, 0.5], ["Pt", "4d", 0, 0.5, 0.25]], "relaxed_in": "r²SCAN", "before_relaxation": {"source": "a calculated one from the Alexandria database", "space_group": "I4/mmm", "cell": {"a": 3.943, "c": 8.098}, "sites": [["Zr", "2a", 0, 0, 0], ["Co", "2b", 0, 0, 0.5], ["Pt", "4d", 0, 0.5, 0.25]]}}, "values": {"formation_energy_eV_per_atom": -0.8, "energy_above_hull_meV_per_atom": 66, "cohesive_energy_eV_per_atom": 6.24, "band_gap_eV": 0.0, "states_at_fermi_level_per_eV_per_atom": 0.4, "unenhanced_sommerfeld_coefficient_mJ_per_K2_per_mol_of_atoms": 0.95, "density_g_per_cm3": 14.42, "volume_Å3_per_atom": 15.55, "magnetic_order": "ferromagnetic", "kind_of_order_is_decided_in_this_method": true, "net_moment_μB_per_formula_unit": 1.74, "formation_energy_with_spin_orbit_eV_per_atom": -0.786, "band_gap_with_spin_orbit_eV": 0.0, "states_at_fermi_level_with_spin_orbit_per_eV_per_atom": 0.43, "dimensions_of_bonding": 3, "is_polar": false, "nearest_neighbours_Å": {"Pt–Pt": 2.79, "Zr–Co": 2.79}, "neighbours": {"Zr": "4 Co at 2.79 Å and 8 Pt at 2.81 Å [cuboctahedron]", "Co": "4 Zr at 2.79 Å and 8 Pt at 2.81 Å [cuboctahedron]", "Pt": "4 Pt at 2.79 Å, 4 Zr at 2.81 Å and 4 Co at 2.81 Å [cuboctahedron]"}, "shortest_distances_of_other_pairs_Å": {"Zr–Zr": 3.95, "Co–Co": 3.95}, "lowest_mixture_of_other_formulas": [{"formula": "Zr7Pt10", "space_group": "Cmce", "share_of_atoms": 0.386, "formation_energy_eV_per_atom": -1.187, "structure_is_from": "the Materials Project"}, {"formula": "ZrPt3", "space_group": "P6_3/mmc", "share_of_atoms": 0.364, "formation_energy_eV_per_atom": -1.119, "structure_is_from": "the Materials Project"}, {"formula": "Co", "share_of_atoms": 0.25}], "energy_above_that_mixture_meV_per_atom": 66}, "run_times": {"relaxation_and_ground_state": ["The learned potential PET-OMat, first guess at the structure, which DFT may not use (4 atoms): 9 s on 4 vCPUs (AMD EPYC).", "Our DFT code, r²SCAN single point, 9 runs: from 5 s (4 atoms, 128 k-points, spin-polarised) to 21 s (8 atoms, 432 k-points, spin-polarised, light settings) on 4 vCPUs (Intel Xeon), summing to 91 s.", "Our DFT code, r²SCAN single point, 4 runs (spin-polarised): from 29 s (8 atoms, 500 k-points, light settings) to 71 s (8 atoms, 1,728 k-points) on 16 vCPUs (Intel Xeon), summing to 3.2 min.", "Our DFT code, r²SCAN relaxation (4 atoms, 600 k-points, spin-polarised, 5 steps): 14 s on 4 vCPUs (Intel Xeon).", "Our DFT code, r²SCAN relaxation, 6 runs (spin-polarised): from 22 s (8 atoms, 300 k-points, 5 steps) to 98 s (16 atoms, 200 k-points, 11 steps) on 16 vCPUs (Intel Xeon), summing to 5.7 min.", "Our DFT code, r²SCAN single point with band energies (4 atoms, 3,456 k-points, bands at 301 k-points, spin-polarised): 12 s on 16 vCPUs (Intel Xeon).", "Our DFT code, r²SCAN single point with density of states (4 atoms, 15×15×15 k-mesh, spin-polarised): 14 s on 16 vCPUs (Intel Xeon).", "Our DFT code, r²SCAN+SOC single point with density of states (4 atoms, 15×15×15 k-mesh): 40 s on 16 vCPUs (Intel Xeon).", "Together these used 2.8 vCPU-hours."]}}